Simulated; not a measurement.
{"formula": "Mg7Ga2Al2", "space_group": "C2/m", "property": "Bader charges", "method": {"name": "r²SCAN, with Bader's analysis of the density", "program": "our DFT code", "known_error": "In our tests on over 100 crystals, our DFT code's and VASP's mean charges of an element differed by 0.01 e in the median, and by about 0.3 e at most, in perchlorates, where our DFT code's match a calculation with all the electrons."}, "notes": ["Sites are numbered by element in the order of the structure's list, and are given only where an element's atoms differ by 0.05 e or more.", "A Bader charge is not an oxidation state: in a salt it's usually smaller, and in an alloy it also counts how the atoms share the space.", "Our own script averages the atoms' charges, and gives any maximum of the density on a bond between two like atoms of a non-metal or metalloid to those atoms.", "Electrons between the atoms, as in an electride, count as an atom's unless the density has a maximum there."], "values": {"mean_charges_e": {"Mg": 1.25, "Ga": -2.96, "Al": -1.42}, "charges_of_unlike_sites_e": {"Mg1": 0.79, "Mg2": 1.32, "Mg3": 1.33}, "mean_basin_volumes_Å3": {"Mg": 9.8, "Ga": 43.6, "Al": 33.3}}, "structure": {"cell": {"a": 7.237, "b": 8.329, "c": 7.774, "beta": 108.35}, "sites": [["Mg", "2a", 0, 0, 0], ["Mg", "4i", 0.1401, 0, 0.4075], ["Mg", "8j", 0.2121, 0.315, 0.1812], ["Ga", "4i", 0.3921, 0, 0.192], ["Al", "4h", 0, 0.3133, 0.5]], "relaxed_in": "r²SCAN", "starting_structure": "a calculated one from the Alexandria database"}, "ground_state": {"method": "r²SCAN", "program": "our DFT code", "energy_above_hull_meV_per_atom": 72, "magnetic_order": "none"}, "run_times": {"this_property": ["Our DFT code, r²SCAN single point with Bader charges (11 atoms, 384 k-points): 19 s on 16 vCPUs (Intel Xeon)."]}}